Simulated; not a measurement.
{"formula": "KBiCu2Cl6", "space_group": "R-3", "property": "refractive index and optical absorption", "method": {"name": "r²SCAN+rVV10 by independent particles, moved to HSE06's gap, without excitons, local fields, phonons or spin–orbit coupling", "program": "dft", "known_error": "In our tests on 54 crystals with direct gaps over 1.2 eV, it missed the refractive index measured below the gap by 3% on average, while Abbe numbers were about a quarter too high, and absorption near the edge was often only half the measured."}, "notes": ["If p, d or f levels of Bi form a band edge, spin–orbit coupling mixes them, which can shrink the spread between polarisations.", "The onsets share the error of HSE06's gap. In our tests on 56 compounds of Tl, Pb or Bi, HSE06 without spin–orbit coupling missed the measured gap by 0.5 eV on average, and was usually too wide.", "Coordinates of k are in the reciprocal axes of the conventional cell.", "The remaining notes are on the crystal's structure and ground state.", "r²SCAN binds monovalent Cu in halides too weakly against divalent Cu and the metal, by 0.3 to 0.5 eV for each Cu atom in our tests against measurement. So it makes the real CuCl, CuBr and CuI unstable, and halides with less Cu too stable.", "r²SCAN+rVV10 puts Cu's and Ag's filled d levels too high, so such a compound's gap is typically 1 to 2 eV too narrow, and can close.", "With spin–orbit coupling a gap in r²SCAN+rVV10 is usually too narrow, so it needn't be nearer the real one than the gap without."], "caution": "Some of these results are doubtful; see the notes after them.", "values": {"refractive_index_at_long_wavelengths": 1.92, "electronic_permittivity": 3.67, "refractive_index_at_589_nm": 2.0, "refractive_index_at_589_nm_by_polarisation": {"across c": 2.06, "along c": 1.86}, "birefringence_at_long_wavelengths": 0.164, "birefringence_at_589_nm": 0.206, "abbe_number": 14, "onset_of_direct_absorption_at_1_per_μm_eV": 3.53, "onset_above_band_gap_eV": 0.1, "onset_of_direct_absorption_at_10_per_μm_eV": 3.81, "direct_absorption_at_589_nm_per_μm": 0, "efficiency_of_an_ideal_solar_cell_0.5_μm_thick_by_direct_absorption_percent": 1.1}, "structure": {"cell": {"a": 6.959, "c": 19.63}, "sites": [["K", "3a", 0, 0, 0], ["Bi", "3b", 0, 0, 0.5], ["Cu", "6c", 0, 0, 0.24], ["Cl", "18f", 0.0038, 0.3621, 0.9118]], "relaxed_in": "r²SCAN+rVV10", "starting_structure": "a calculated one from the Alexandria database"}, "ground_state": {"method": "r²SCAN+rVV10", "program": "dft", "energy_above_hull_meV_per_atom": 62, "magnetic_order": "none"}, "notes_on_the_results": {"notes": ["Every transition is moved up by 1.26 eV, which makes the least direct gap 3.53 eV, as in HSE06. The band gap in HSE06 is 3.43 eV, and without phonons nothing is absorbed between the two.", "The transition across r²SCAN+rVV10's least direct gap, at the zone-boundary point k = (0, 0, 1.5), is allowed: its Kane energy 2|p|²/m is 1.11 eV, as a mean over polarisations (1.7 across c and 0.00 along c). That is summed over the 2 transitions within about 0.03 eV of the lowest.", "Some polarisation reaches 1 per μm at 3.53 eV, and at 3.75 eV all of them do, a spread of 0.22 eV. By axis, it is first reached at 3.53 eV across c and 3.75 eV along c.", "Up to 11 eV, the mean ε₂, smoothed by 0.1 eV, has peaks of 4.8 at 4.2 eV, 4.4 at 6.6 eV, 5.6 at 7.9 eV and 2.9 at 10.0 eV.", "Spin–orbit coupling, which is left out, narrows the least direct gap by 0.92 eV, and may move the onsets by as much. The Abbe number would be lower, with the edge so near to blue light. A solar cell's efficiency could be far from this one."]}, "run_times": {"this_property": ["HSE06 single point with band energies (10 atoms, 50 k-points, bands at 4 k-points): 38 s on 16 vCPUs (Intel Xeon).", "r²SCAN+rVV10 single point with independent-particle optics (10 atoms, 4×4×4 k-mesh, 102 bands, k·p interpolation between the k-points): 62 s on 4 vCPUs (Intel Xeon).", "r²SCAN+rVV10 single point with independent-particle optics (10 atoms, 4×4×4 k-mesh, 1 k-point for the optics, 19 empty bands): 47 s on 4 vCPUs (Intel Xeon).", "Together these used 17 vCPU-minutes."]}}